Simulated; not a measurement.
{"formula": "Ba2B6O9(OH)4", "space_group": "P2_1", "property": "orbital make-up of the electronic states", "method": {"name": "r²SCAN, with Löwdin's projections of the states", "program": "our DFT code", "known_error": "In our tests on 61 crystals, our DFT code and VASP agreed within 0.05 eV on a centre and 1 point on a share nine times in ten, but another choice of orbitals often changes a share by 10 to 60% of itself, and typically moves a centre by 0.1 eV, or by 0.3 for an early metal's d and 0.7 for a metal's p."}, "notes": ["Our DFT code projects the states on free atoms' orbitals, made orthogonal by Löwdin's method, and our own script averages over energy, so counts and shares are approximate.", "A shell's centre is the mean energy of the middle 80% of its filled states, over all its element's atoms, and its marks are the means around their 10% and 90% points. Its count includes its share of the bonds, so a formally empty shell has one too.", "What a shell has below the lowest energy that is counted, as in the 2s bands of N, O and F, is left out, so its count can be short.", "Energies are from the valence-band top, and states are counted down to −12 eV, or −17 for Ba 5p. A shell may have gaps between its marks, so its centre is a mean and needn't be a level. Weight in a distant band can pull a mark far out, and the centre too.", "The shares of the highest filled and the lowest empty state are means over any states that are degenerate with them. Those within 0.3 eV can differ, since a flatter band nearby can outweigh that state.", "The empty d shell of Ba is projected on for the shares, and not for the counts.", "The d shell of Ba is wide enough to take in part of the neighbours' states, so its weight in the filled states can be too high.", "These states are calculated without spin–orbit coupling, which would split Ba 5p.", "The remaining notes are on the crystal's structure and ground state.", "The gap in r²SCAN is typically 20 to 30% too narrow, by our tests."], "caution": "Some of these results are doubtful; see the notes after them.", "structure": {"cell": {"a": 6.837, "b": 8.721, "c": 8.474, "beta": 100.68}, "sites": [["Ba", "2a", 0.1952, 0, 0.2822], ["Ba", "2a", 0.2458, 0.1397, 0.7638], ["H", "2a", 0.184, 0.8017, 0.6051], ["H", "2a", 0.3228, 0.5477, 0.7381], ["H", "2a", 0.3789, 0.8387, 0.0062], ["H", "2a", 0.4416, 0.2692, 0.2095], ["B", "2a", 0.0721, 0.3544, 0.0574], ["B", "2a", 0.0955, 0.3638, 0.3667], ["B", "2a", 0.1403, 0.6344, 0.0527], ["B", "2a", 0.355, 0.5699, 0.4089], ["B", "2a", 0.367, 0.463, 0.9636], ["B", "2a", 0.4577, 0.2935, 0.4526], ["O", "2a", 0.0083, 0.5158, 0.0344], ["O", "2a", 0.0375, 0.2944, 0.2075], ["O", "2a", 0.063, 0.7747, 0.0794], ["O", "2a", 0.0823, 0.8736, 0.5573], ["O", "2a", 0.162, 0.5273, 0.3614], ["O", "2a", 0.2507, 0.2705, 0.4657], ["O", "2a", 0.2669, 0.465, 0.7924], ["O", "2a", 0.2802, 0.337, 0.039], ["O", "2a", 0.3351, 0.6137, 0.0411], ["O", "2a", 0.4087, 0.7232, 0.4078], ["O", "2a", 0.4171, 0.9459, 0.0173], ["O", "2a", 0.4879, 0.721, 0.6908], ["O", "2a", 0.4973, 0.962, 0.5481]], "relaxed_in": "r²SCAN", "starting_structure": "a measured one from the Crystallography Open Database"}, "values": {"filled_shells": {"Ba 5p": {"electrons_per_atom": 5.9, "centre_eV": -10.35, "lower_mark_eV": -10.6, "upper_mark_eV": -9.0}, "H 1s": {"electrons_per_atom": 0.4, "centre_eV": -6.19, "lower_mark_eV": -8.1, "upper_mark_eV": -3.3}, "B 2p": {"electrons_per_atom": 1.1, "centre_eV": -5.38, "lower_mark_eV": -7.7, "upper_mark_eV": -2.6}, "O 2p": {"electrons_per_atom": 5.0, "centre_eV": -3.14, "lower_mark_eV": -7.4, "upper_mark_eV": -0.7}}, "shares_within_0.3_eV_of_the_valence_band_top_percent": {"O 2p": 96, "Ba 5d": 1, "B 2p": 1, "the rest": 2}, "shares_within_0.3_eV_of_the_conduction_band_bottom_percent": {"Ba 5d": 21, "H 1s": 10, "O 2p": 5, "B 2p": 2, "the rest": 61}, "shares_of_the_highest_filled_state_percent": {"O 2p": 96, "Ba 5d": 1, "B 2p": 1, "the rest": 2}, "shares_of_the_lowest_empty_state_percent": {"Ba 5d": 18, "H 1s": 10, "O 2p": 4, "B 2p": 2, "the rest": 67}}, "ground_state": {"method": "r²SCAN", "program": "our DFT code", "energy_above_hull_meV_per_atom": 0, "magnetic_order": "none"}, "notes_on_the_results": {"notes": ["The highest energy at which Ba 5p holds most of the states is −10.10 eV, and the next band begins 1.20 eV above that.", "The rest of the states lies in shells that aren't named, such as most elements' outer s, or in no orbital, as between the atoms. At the conduction-band bottom it is so large that the named shells are a poor description. Most metals' empty p shells aren't projected on, so their neighbours' counts and shares take in part of that weight."]}, "run_times": {"this_property": ["Our DFT code, r²SCAN single point with density of states, 2 runs (50 atoms, 36 k-points, 441-point k-mesh for the density of states): 3.3 min each on 16 vCPUs (AMD EPYC).", "Of these, the runs added for the analysis of the shells (methods run: r²SCAN) used 53 vCPU-minutes.", "Of these, the runs added for the analysis of the band edges (methods run: r²SCAN) used 53 vCPU-minutes.", "A calculation may also rest on runs that weren't added for it."]}}